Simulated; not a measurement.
{"material": "amorphous SiO₂/largely crystalline HfO₂ with an oxide layer of 75% Sc and 25% Sm", "family": "dipole layers between amorphous silica and largely crystalline hafnia", "design": {"dopant": "Sm", "codopant": "Sc", "share": 75}, "added_cations_1e14_per_cm2": {"Sc": 5.44, "Sm": 1.81}, "method": "Learned potentials made this structure. NEP89 quenched the two films, and PET-MAD relaxed them, and then, with every mass set to 25 u, melted the middle of the stack at 5000 K, held it at 3200 K for 4.5 ps, cooled it to 1400 K in 9 ps and then to 100 K, and relaxed it. r²SCAN in our DFT code at 500 eV (PAW, Γ point, dipole correction) then relaxed it for up to 12 steps, towards 0.12 eV/Å. Atoms tagged 0 stayed where the potentials put them, and those tagged 2 moved as one body. The undoped stacks' and crystalline oxides' values were calculated beforehand in our DFT code, with the same PAW files. A threshold shift is the vacuum step of a blank, which is the same stack with a layer of HfO₂, less this stack's. The learned potential is poor for open 4f shells, so it melted Y in place of Sm, and only the DFT relaxation tells the two apart. There Sm is trivalent, with its 4f electrons held in the core, so their levels are left out of the gap.", "check_against_measurements": "This method missed its check: for six elements, differences between mean shifts were 0.32 V off, where 0.25 was allowed and predicting no change gives 0.44. That supports a large change's direction, and not its size. The other quantities are unchecked. Measured with Sc alone, in other stacks: −0.05 V for a whole film of its oxide, with fixed charge taken out (Adachi et al., ECS Transactions 11(4), 157, 2007). No measured shift was compared for Sm.", "limits": "There is no silicon channel, gate metal or fixed charge, and the layer was put at the interface by hand. The potentials have no explicit long-range electrostatics. PET-MAD's energies favour large dipoles more than r²SCAN's do, so it probably exaggerates differences between layers. The slab's free faces can set its gap. The melt's height is fixed by an assumed volume for each oxide, which the added thickness mostly repeats.", "note": "This is one small glass. Its step scatters from glass to glass by 0.6 to 1.2 V, depending on the layer, so only the mean of many is a prediction. A state's shares are as our DFT code divides it among the atoms, and another division would give other shares.", "caution": "Some of these results are doubtful; see the notes after them.", "zero_of_the_shifts": "The blank only adds HfO₂ to HfO₂, which should shift nothing, yet its vacuum step lies 0.26 ± 0.05 V from that of the stack with no layer, for an unknown cause. So the zero of these shifts is unsure by about that much, and those from the blank were mostly more negative than the measured ones. This layer's mean shift is negative from the blank and positive from the stack with no layer, so the calculation doesn't show which way it moves a threshold.", "threshold_shift_of_all_cells_V": {"mean": -0.193, "standard_error": 0.064, "cells": 128, "mean_from_the_stack_with_no_layer": 0.072}, "r2SCAN": {"vacuum_step_hafnia_less_silica_eV": -1.886, "slab_gap_eV": 3.78, "highest_filled_state_shares": {"O": 0.94, "Si": 0.02, "Hf": 0.0, "Sc": 0.03, "Sm": 0.0}, "lowest_empty_state_shares": {"O": 0.4, "Si": 0.0, "Hf": 0.6, "Sc": 0.0, "Sm": 0.0}, "threshold_shift_V": 0.267, "largest_force_left_eV_per_angstrom": 0.102, "dopants": {"Sc": {"effective_coordination_number": 4.76, "oxygen_bond_angstrom": 2.054, "share_of_its_oxygens_on_Si": 0.64, "share_of_its_oxygens_on_Hf": 0.48}, "Sm": {"effective_coordination_number": 5.62, "oxygen_bond_angstrom": 2.38, "share_of_its_oxygens_on_Si": 0.54, "share_of_its_oxygens_on_Hf": 0.46}}, "Si_O_Si_bridges": 40, "oxygens_on_one_Si": 16, "O_O_bonds": 0}, "structure_from_the_learned_potentials": {"cell_angstrom": [10.5, 10.5, 29.0], "elements": "O O O O O O Si Si O Si Si O Si Si O O O Si O O O O O Si O Si O O O O O O Si O O Si Si Si O Si O O O O Si O O O Si O O Si Si Si O Si O O O Si O Si O O O Si O O O Si O O O Hf O Hf O O Hf O O O O O Hf Hf O O O O O O Hf O Hf O O O O Hf O O O O O O Hf Hf Hf Hf O O Hf O O O Hf Hf O O O Hf O O O Hf Hf Hf O Hf O O O Hf Hf O O Hf O O O O O Hf Sc O O O O O O Sm Sm Sc O Sc O O Sc O Sc Sc O O", "tags": "01001011010111000000111110000110010111011001010100001110001000111111111121122112221212221211211211112221111212112222212221212222212112111211211111111111111111111111", "positions_angstrom": [[6.141, 8.973, 7.393], [10.102, 3.124, 16.58], [9.391, 1.949, 9.153], [10.166, 5.298, 6.347], [0.87, 7.625, 9.85], [6.963, 2.756, 8.506], [8.354, 3.204, 9.265], [9.694, 9.838, 12.603], [1.742, 6.793, 5.575], [4.038, 10.337, 10.546], [8.683, 5.002, 6.953], [8.913, 0.094, 11.299], [10.347, 4.052, 15.22], [1.623, 9.358, 15.853], [5.403, 3.307, 6.548], [3.148, 7.397, 7.752], [1.824, 9.548, 8.076], [3.17, 6.574, 6.347], [3.683, 3.306, 8.526], [4.172, 9.455, 9.143], [5.471, 0.009, 11.323], [9.165, 3.971, 14.138], [9.341, 6.186, 11.054], [3.76, 3.02, 10.123], [3.947, 6.14, 10.533], [0.199, 6.823, 6.098], [8.494, 9.266, 6.669], [4.538, 7.1, 5.619], [6.724, 8.22, 5.098], [1.946, 8.984, 14.304], [3.527, 5.571, 12.961], [7.877, 6.436, 6.732], [0.592, 8.653, 8.663], [3.59, 1.43, 10.338], [10.077, 9.801, 9.147], [9.023, 0.372, 9.699], [0.186, 7.102, 11.211], [5.768, 10.324, 12.915], [7.638, 0.006, 8.908], [7.989, 5.314, 11.22], [6.287, 8.798, 13.099], [3.407, 5.007, 6.599], [8.854, 4.558, 8.527], [2.616, 3.865, 10.975], [5.357, 8.448, 6.036], [1.393, 6.13, 11.745], [4.016, 9.436, 6.378], [4.46, 3.022, 13.863], [8.147, 7.855, 5.887], [7.968, 3.675, 6.268], [6.979, 1.038, 6.56], [7.304, 10.127, 7.381], [5.824, 2.448, 14.472], [5.311, 5.355, 10.042], [8.758, 9.406, 13.842], [4.506, 4.257, 7.515], [0.11, 7.644, 7.499], [5.345, 5.358, 8.428], [7.419, 5.267, 12.719], [3.329, 9.028, 7.827], [9.567, 7.525, 5.119], [6.842, 2.643, 6.896], [8.174, 3.75, 10.775], [7.795, 6.251, 15.081], [3.026, 9.676, 11.623], [7.82, 4.918, 14.225], [5.135, 3.805, 10.583], [0.409, 0.355, 12.969], [6.727, 5.994, 10.446], [2.83, 5.407, 11.508], [10.342, 8.395, 12.078], [4.426, 10.152, 13.886], [10.38, 3.543, 23.9], [3.437, 9.036, 18.664], [0.669, 8.206, 16.588], [10.379, 10.233, 22.375], [5.129, 9.115, 22.087], [8.56, 5.286, 18.147], [5.299, 6.595, 19.815], [5.128, 6.393, 21.888], [5.13, 3.863, 22.078], [6.877, 3.544, 23.898], [1.646, 9.983, 18.604], [8.629, 9.118, 22.082], [4.974, 1.271, 19.807], [6.879, 4.982, 22.368], [10.381, 6.349, 23.84], [10.377, 1.1, 23.852], [3.707, 4.44, 16.509], [1.628, 9.113, 22.083], [2.719, 7.064, 17.975], [3.432, 5.136, 20.126], [1.628, 7.641, 23.472], [3.44, 10.437, 20.267], [3.446, 3.814, 18.515], [8.63, 3.868, 22.086], [8.616, 0.056, 18.142], [3.419, 7.72, 20.202], [0.549, 0.025, 16.335], [6.896, 9.282, 18.21], [5.136, 1.142, 21.891], [8.629, 6.396, 21.885], [3.376, 8.789, 23.902], [6.845, 0.281, 20.094], [3.277, 2.443, 20.11], [8.524, 8.044, 18.025], [4.344, 6.542, 16.671], [1.629, 2.394, 23.477], [8.564, 6.626, 19.65], [5.128, 7.642, 23.475], [0.006, 2.405, 19.733], [5.256, 2.824, 18.606], [10.381, 4.98, 22.369], [3.379, 6.347, 23.844], [1.633, 6.39, 21.886], [10.377, 8.791, 23.899], [3.379, 10.228, 22.374], [10.224, 9.258, 18.158], [6.878, 6.35, 23.843], [6.879, 8.792, 23.901], [8.63, 1.148, 21.891], [1.664, 1.196, 19.747], [1.631, 3.861, 22.082], [3.147, 9.246, 16.545], [3.38, 3.541, 23.899], [3.38, 4.979, 22.369], [8.628, 7.646, 23.47], [5.13, 2.396, 23.473], [3.381, 1.099, 23.843], [8.724, 1.225, 19.778], [1.625, 1.141, 21.894], [0.118, 7.635, 19.39], [6.906, 5.369, 20.284], [6.879, 10.234, 22.376], [10.019, 3.97, 18.531], [10.291, 10.407, 20.184], [8.19, 2.809, 18.713], [8.629, 2.395, 23.477], [6.884, 7.906, 19.895], [10.291, 5.232, 20.231], [6.883, 1.101, 23.851], [2.773, 1.0, 15.186], [1.296, 3.463, 14.722], [1.728, 6.429, 19.774], [3.164, 4.324, 14.535], [10.395, 5.554, 15.689], [5.668, 1.884, 15.996], [5.3, 5.384, 18.117], [5.161, 7.915, 18.084], [6.772, 3.791, 14.889], [2.799, 6.455, 15.268], [6.769, 3.8, 17.403], [3.842, 7.793, 13.635], [2.312, 0.212, 13.278], [1.414, 4.916, 18.264], [1.333, 6.348, 16.593], [4.946, 10.485, 18.199], [2.148, 2.247, 17.944], [7.344, 8.248, 14.715], [5.284, 7.274, 15.136], [1.35, 1.845, 16.166], [4.684, 0.119, 15.953], [6.535, 9.466, 16.237], [6.43, 1.231, 13.519]]}, "structure_after_r2SCAN": {"cell_angstrom": [10.5, 10.5, 29.0], "elements": "O O O O O O Si Si O Si Si O Si Si O O O Si O O O O O Si O Si O O O O O O Si O O Si Si Si O Si O O O O Si O O O Si O O Si Si Si O Si O O O Si O Si O O O Si O O O Si O O O Hf O Hf O O Hf O O O O O Hf Hf O O O O O O Hf O Hf O O O O Hf O O O O O O Hf Hf Hf Hf O O Hf O O O Hf Hf O O O Hf O O O Hf Hf Hf O Hf O O O Hf Hf O O Hf O O O O O Hf Sc O O O O O O Sm Sm Sc O Sc O O Sc O Sc Sc O O", "tags": "01001011010111000000111110000110010111011001010100001110001000111111111121122112221212221211211211112221111212112222212221212222212112111211211111111111111111111111", "positions_angstrom": [[6.141, 8.973, 7.393], [10.241, 3.077, 16.513], [9.391, 1.949, 9.153], [10.166, 5.298, 6.347], [0.914, 7.631, 9.844], [6.963, 2.756, 8.506], [8.354, 3.203, 9.264], [9.777, 9.83, 12.602], [1.742, 6.793, 5.575], [4.111, 10.32, 10.544], [8.683, 5.002, 6.953], [8.972, 0.096, 11.311], [10.511, 4.0, 15.153], [1.809, 9.261, 15.834], [5.403, 3.307, 6.548], [3.148, 7.397, 7.752], [1.824, 9.548, 8.076], [3.17, 6.574, 6.347], [3.683, 3.306, 8.526], [4.172, 9.455, 9.143], [5.567, -0.026, 11.271], [9.346, 3.955, 14.046], [9.377, 6.193, 10.992], [3.778, 3.001, 10.114], [3.957, 6.138, 10.546], [0.199, 6.823, 6.098], [8.494, 9.266, 6.669], [4.538, 7.1, 5.619], [6.724, 8.22, 5.098], [2.11, 8.935, 14.276], [3.558, 5.444, 12.919], [7.877, 6.436, 6.732], [0.592, 8.653, 8.663], [3.647, 1.412, 10.362], [10.077, 9.801, 9.147], [9.028, 0.373, 9.703], [0.224, 7.094, 11.193], [5.92, 10.283, 12.851], [7.638, 0.006, 8.908], [8.023, 5.331, 11.194], [6.394, 8.738, 13.039], [3.407, 5.007, 6.599], [8.854, 4.558, 8.527], [2.607, 3.834, 10.932], [5.357, 8.448, 6.036], [1.423, 6.12, 11.74], [4.016, 9.436, 6.378], [4.644, 2.929, 13.768], [8.147, 7.855, 5.887], [7.968, 3.675, 6.268], [6.979, 1.038, 6.56], [7.304, 10.127, 7.381], [6.013, 2.364, 14.371], [5.319, 5.353, 10.042], [8.845, 9.39, 13.839], [4.506, 4.257, 7.515], [0.11, 7.644, 7.499], [5.345, 5.358, 8.428], [7.541, 5.333, 12.724], [3.329, 9.028, 7.827], [9.567, 7.525, 5.119], [6.842, 2.643, 6.896], [8.17, 3.759, 10.771], [7.947, 6.142, 15.141], [3.151, 9.621, 11.646], [7.987, 4.873, 14.188], [5.142, 3.803, 10.578], [0.52, 0.315, 12.972], [6.728, 6.001, 10.465], [2.832, 5.359, 11.482], [10.392, 8.379, 12.074], [4.598, 10.168, 13.852], [10.591, 3.413, 23.857], [3.651, 8.933, 18.622], [0.878, 8.102, 16.568], [10.59, 10.104, 22.331], [5.34, 8.985, 22.044], [8.812, 5.194, 18.119], [5.514, 6.482, 19.772], [5.339, 6.263, 21.845], [5.34, 3.734, 22.035], [7.088, 3.414, 23.854], [1.859, 9.872, 18.571], [8.84, 8.989, 22.038], [5.188, 1.161, 19.757], [7.09, 4.852, 22.325], [10.592, 6.22, 23.796], [10.588, 0.97, 23.808], [3.916, 4.335, 16.464], [1.839, 8.984, 22.04], [2.927, 6.97, 17.934], [3.633, 5.008, 20.085], [1.839, 7.511, 23.428], [3.662, 10.322, 20.228], [3.643, 3.695, 18.465], [8.841, 3.738, 22.042], [8.829, -0.05, 18.098], [3.627, 7.61, 20.166], [0.738, -0.077, 16.318], [7.107, 9.174, 18.165], [5.348, 1.012, 21.847], [8.84, 6.266, 21.842], [3.587, 8.66, 23.859], [7.049, 0.155, 20.049], [3.479, 2.322, 20.056], [8.732, 7.938, 18.004], [4.544, 6.455, 16.618], [1.84, 2.264, 23.433], [8.785, 6.512, 19.614], [5.339, 7.513, 23.431], [0.214, 2.275, 19.712], [5.446, 2.705, 18.544], [10.592, 4.85, 22.325], [3.59, 6.217, 23.8], [1.844, 6.261, 21.842], [10.588, 8.661, 23.855], [3.59, 10.098, 22.33], [10.429, 9.145, 18.138], [7.089, 6.22, 23.799], [7.09, 8.662, 23.857], [8.841, 1.018, 21.847], [1.871, 1.081, 19.702], [1.842, 3.731, 22.038], [3.342, 9.156, 16.499], [3.591, 3.411, 23.856], [3.591, 4.85, 22.326], [8.839, 7.516, 23.427], [5.341, 2.266, 23.429], [3.592, 0.969, 23.8], [8.932, 1.104, 19.735], [1.836, 1.011, 21.85], [0.331, 7.513, 19.364], [7.114, 5.245, 20.238], [7.09, 10.104, 22.332], [10.238, 3.849, 18.515], [10.496, 10.276, 20.144], [8.42, 2.701, 18.701], [8.84, 2.266, 23.434], [7.088, 7.788, 19.855], [10.507, 5.1, 20.196], [7.094, 0.971, 23.808], [2.932, 0.963, 15.168], [1.459, 3.389, 14.677], [1.954, 6.323, 19.731], [3.347, 4.206, 14.498], [10.587, 5.501, 15.619], [5.861, 1.795, 15.895], [5.484, 5.292, 18.078], [5.367, 7.82, 18.043], [6.958, 3.696, 14.777], [2.998, 6.354, 15.243], [6.997, 3.72, 17.294], [4.006, 7.729, 13.493], [2.436, 0.178, 13.275], [1.621, 4.825, 18.214], [1.532, 6.242, 16.56], [5.138, 10.398, 18.144], [2.285, 2.167, 17.902], [7.465, 8.161, 14.676], [5.474, 7.194, 15.082], [1.474, 1.764, 16.125], [4.858, 0.053, 15.91], [6.718, 9.372, 16.205], [6.64, 1.168, 13.416]]}, "notes_on_the_results": {"known_limit": "Where our DFT code holds a lanthanide's 4f shell in the core, it uses pslibrary's PAW files with an added f projector. That projector was set by agreement with VASP, so a repeat in VASP isn't wholly independent. "}, "run_times": ["melt and quench of 2 cells with the learned potential PET-MAD, 64 runs (164 atoms): 2,531 to 5,647 s each on 4 vCPUs (AMD EPYC, Intel Xeon).", "r²SCAN relaxation in our DFT code, 128 runs (164 atoms): 131 to 772 s each on 16 vCPUs (AMD EPYC, Intel Xeon).", "HSE06 single point in our DFT code, 4 runs (164 atoms): 539 to 1,003 s each on 16 vCPUs (AMD EPYC, Intel Xeon)."]}